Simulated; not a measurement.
{"formula": "C22H18O6", "space_group": "C2", "property": "band gap", "method": {"name": "HSE06, without phonons or spin–orbit coupling, but for the values that name the coupling", "program": "dft", "known_error": ""}, "notes": ["Coordinates of k are in the reciprocal axes of the conventional cell."], "structure": {"cell": {"a": 21.832, "b": 3.67, "c": 12.538, "beta": 124.9}, "sites": [["C", "4c", 0.0084, 0, 0.0684], ["C", "4c", 0.024, 0.1999, 0.7799], ["C", "4c", 0.0446, 0.1609, 0.9091], ["C", "4c", 0.0527, 0.1484, 0.3325], ["C", "4c", 0.072, 0.0019, 0.4458], ["C", "4c", 0.078, 0.3197, 0.7615], ["C", "4c", 0.1165, 0.2601, 0.0134], ["C", "4c", 0.149, 0.9741, 0.5604], ["C", "4c", 0.1498, 0.406, 0.8663], ["C", "4c", 0.1689, 0.3816, 0.9926], ["C", "4c", 0.2252, 0.6191, 0.3453], ["H", "4c", 0.0306, 0.8829, 0.457], ["H", "4c", 0.0631, 0.3588, 0.6637], ["H", "4c", 0.0964, 0.2475, 0.3236], ["H", "4c", 0.1315, 0.2338, 0.1114], ["H", "4c", 0.1895, 0.5012, 0.847], ["H", "4c", 0.1932, 0.7599, 0.3741], ["H", "4c", 0.2243, 0.4565, 0.0749], ["H", "4c", 0.2069, 0.337, 0.3207], ["H", "4c", 0.2195, 0.7527, 0.2623], ["O", "4c", 0.064, 0.8292, 0.1514], ["O", "4c", 0.167, 0.8221, 0.6608], ["O", "4c", 0.1986, 0.1338, 0.544]], "relaxed_in": "r²SCAN+rVV10", "starting_structure": "a measured one from the Crystallography Open Database"}, "values": {"band_gap_eV": 3.21, "gap_type": "direct", "valence_top_at": "zone-boundary point k = (1, 0, −0.5)", "conduction_bottom_at": "zone-boundary point k = (1, 0, −0.5)", "least_direct_gap_eV": 3.21, "band_gap_with_spin_orbit_eV": 3.21}, "ground_state": {"method": "r²SCAN+rVV10", "program": "dft", "energy_above_hull_meV_per_atom": 242, "band_gap_eV": 2.3, "magnetic_order": "none"}, "notes_on_the_results": {"notes": ["The conduction bands are as low at the zone-boundary point k = (1, 0, 0), to within 0.01 eV.", "Spin–orbit coupling doesn't change the gap in r²SCAN on this structure, and so is taken not to change HSE06's.", "The remaining notes are on the crystal's structure and ground state.", "Its volume ends 6% smaller than in the measured structure from which it began. The calculation leaves out thermal and zero-point expansion."]}, "run_times": {"this_property": ["HSE06 single point with band energies (46 atoms, 24 k-points, bands at 1 k-point): 37 s on 16 vCPUs (AMD EPYC).", "r²SCAN single point (46 atoms, 24 k-points): 16 s on 4 vCPUs (AMD EPYC).", "r²SCAN single point (46 atoms, 120 k-points): 19 s on 16 vCPUs (AMD EPYC).", "r²SCAN single point with band energies, 3 runs (46 atoms, 24 k-points): from 10 s (bands at 11 k-points) to 20 s (bands at 63 k-points) on 16 vCPUs (AMD EPYC), summing to 49 s.", "r²SCAN+SOC single point with band energies (46 atoms, 24 k-points, with a search for the band edges over many further k-points): 68 s on 16 vCPUs (AMD EPYC).", "Together these used 47 vCPU-minutes.", "Of these, the runs added for a study of the band edges with spin–orbit coupling (methods run: r²SCAN, r²SCAN+SOC) used 37 vCPU-minutes.", "A calculation may also rest on runs that weren't added for it."]}}